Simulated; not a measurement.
{"material": "amorphous Ti₈₄Si₉Nb₇ oxide", "family": "optical oxide films and glasses", "design": {"base": "Ti", "second": "Nb", "second_percent": 7, "third": "Si", "third_percent": 9, "fourth": null, "fourth_percent": 0}, "nominal_atomic_percent": {"Nb": 2.31, "O": 67.05, "Si": 2.97, "Ti": 27.68}, "method": "One cell of this glass, which learned potentials quenched from the melt and DFT then relaxed. One cell's values scatter about the glass's. Springs kept the hot anions from pairing. So fast a quench leaves more disorder than a real glass has, and the composition may really crystallise or unmix. VASP then calculated the cells in r²SCAN+rVV10 at one k-point, without spin. A cell counts as relaxed if no force is over 0.15 eV/Å. A learned potential proposes how the ions follow a strain or a field, and directions in which it slides are pinned. That can leave one cell's modulus a fifth too high. The moduli are Voigt's averages, an upper bound. Neighbours are counted within 1.32 times the cation's usual distance to its three nearest anions, and their means are over the cations. The mean bond length averages each kind of bond's median. The formation energy is from the elements' crystals and molecules, whose runs had their own cutoff and k-meshes, with no correction. The electrons' responses are plain r²SCAN's. The spectrum is of independent electrons on a finer mesh, with the empty bands raised by HSE06's shift. Tauc's line is fitted where α is 30,000 to 200,000 per cm, and no gap is given where it ends well below the cells' lowest transitions. The index is at 633 nm, from ε∞ in a finite field, with that spectrum's dispersion.", "check_against_measurements": {"summary": "Against measurements on dense films and bulk glasses of oxides and oxynitrides, this method's mean error, and its root-mean-square error in a change, were: density 1% low and 5% (45 cases); Young's modulus 18% low and 21% (29 cases); index 1% high and 3% (34 cases); dielectric constant κ 3% low and 37% (76 cases); Tauc gap 13% low and 23% (31 cases, and 1 with no value). Over amorphous materials of all sorts, they were 1% high and 2% for 50 bond lengths, and 1% high and 13% for 53 coordination numbers. No formation energy or thermal conductivity was compared.", "properties": {"density": {"bar": "met", "least_change_taken_as_resolved": "12%"}, "Young's modulus": {"bar": "missed, with an error in a change of 21% (23% among films), against a bar of 11% and 64% for predicting no change", "least_change_taken_as_resolved": "26%"}, "refractive index": {"bar": "missed, with an error in a change of 4.1% among films, against a bar of 3.5% and 19% for predicting no change", "least_change_taken_as_resolved": "7%"}, "dielectric constant κ": {"bar": "missed, with an error in a change of 37% (45% among films), against a bar of 15% and 90% for predicting no change", "least_change_taken_as_resolved": "57%"}, "Tauc gap": {"bar": "missed, with an error in a change of 23%, against a bar of 9% and 39% for predicting no change", "least_change_taken_as_resolved": "26%"}, "mean bond length": {"bar": "missed, with an error in a change of 2.7% among films, against a bar of 2% and 22% for predicting no change", "least_change_taken_as_resolved": "4%"}, "mean coordination number": {"bar": "missed, with an error in a change of 13% (15% among films), against a bar of 10% and 69% for predicting no change", "least_change_taken_as_resolved": "17%"}}}, "atoms_in_the_cell": {"Nb": 2, "O": 65, "Si": 3, "Ti": 27}, "density_g_per_cm3": 3.884, "youngs_modulus_gpa": 130.417, "mean_coordination": 5.406, "mean_bond_length_angstrom": 1.915, "formation_energy_ev_per_atom": -3.226, "static_dielectric_constant": 25.156, "refractive_index": 2.339, "tauc_gap_ev": 4.104, "bulk_modulus_gpa": 115.8, "shear_modulus_gpa": 49.69, "electronic_dielectric_constant": 5.155, "hse06_gap_between_levels_at_gamma_ev": 4.274, "failures": [], "structure_from_the_learned_potential": {"cubic_cell_side_angstrom": 10.36, "positions_angstrom": {"Nb": [[6.048, 5.211, 6.284], [2.498, 7.962, 7.017]], "O": [[6.364, 5.63, 1.972], [9.566, 7.857, 2.308], [7.818, 7.066, 0.063], [8.918, 2.452, 4.492], [6.33, 1.25, 2.484], [9.358, 5.44, 8.424], [9.464, 9.769, 6.414], [0.051, 5.707, 0.252], [0.474, 0.382, 8.777], [9.109, 5.421, 2.353], [2.481, 2.601, 7.203], [8.653, 3.199, 0.19], [2.158, 4.984, 8.827], [1.05, 8.188, 5.668], [4.271, 7.306, 2.408], [2.544, 9.664, 8.029], [0.968, 2.905, 10.206], [4.453, 6.311, 10.035], [5.811, 2.592, 8.079], [4.325, 7.884, 7.583], [7.879, 9.918, 1.171], [7.581, 4.115, 6.578], [7.72, 3.214, 2.519], [5.653, 2.106, 5.181], [0.245, 1.739, 6.074], [6.245, 2.178, 0.264], [6.514, 4.676, 9.576], [4.308, 0.807, 9.846], [8.08, 0.405, 8.934], [3.403, 8.624, 5.446], [6.292, 4.629, 4.362], [1.033, 7.673, 8.565], [8.615, 8.154, 8.258], [2.377, 4.942, 1.56], [9.454, 4.78, 4.798], [6.85, 7.863, 2.97], [2.256, 6.151, 6.337], [1.031, 6.138, 3.754], [4.217, 3.521, 10.082], [0.197, 10.163, 3.75], [5.513, 6.827, 5.214], [2.819, 1.901, 1.787], [9.833, 8.809, 10.312], [0.605, 4.463, 6.519], [4.414, 4.613, 6.833], [6.495, 6.425, 7.676], [4.658, 3.064, 2.603], [3.784, 5.121, 3.748], [1.104, 10.319, 0.949], [7.963, 10.21, 3.885], [0.696, 3.272, 2.617], [9.567, 1.279, 1.767], [4.807, 9.937, 1.698], [6.018, 8.716, 9.502], [8.014, 1.41, 6.47], [3.17, 8.884, 10.154], [5.222, 10.293, 7.2], [5.393, 9.672, 4.435], [9.544, 2.829, 8.074], [1.663, 7.634, 1.285], [2.62, 9.482, 3.0], [2.266, 3.112, 4.686], [9.213, 7.054, 5.938], [2.46, 0.618, 5.392], [7.111, 8.697, 6.208]], "Si": [[5.735, 3.274, 9.531], [8.615, 8.368, 6.636], [1.858, 2.022, 5.831]], "Ti": [[9.898, 3.961, 9.595], [1.844, 9.52, 4.562], [7.822, 6.692, 1.924], [7.858, 1.854, 1.274], [0.429, 6.152, 5.464], [3.311, 8.558, 1.655], [9.258, 3.441, 6.183], [6.18, 6.476, 9.452], [5.302, 8.647, 5.984], [9.495, 0.968, 7.812], [1.334, 9.331, 9.606], [1.044, 1.897, 1.287], [4.632, 1.379, 1.257], [3.212, 5.011, 10.315], [9.222, 0.567, 4.83], [4.368, 9.672, 8.875], [5.267, 6.163, 3.401], [7.799, 9.197, 9.747], [6.216, 1.45, 6.761], [2.472, 4.429, 7.16], [6.136, 2.903, 3.623], [9.414, 3.814, 3.239], [0.559, 6.453, 2.007], [9.798, 9.634, 1.712], [9.793, 6.881, 9.286], [2.86, 3.765, 3.048], [6.357, 9.665, 2.987]]}}, "structure_relaxed_by_dft": {"cubic_cell_side_angstrom": 10.362, "positions_angstrom": {"Nb": [[6.013, 5.219, 6.284], [2.426, 7.962, 6.962]], "O": [[6.476, 5.592, 2.012], [9.611, 7.832, 2.331], [7.837, 7.048, 0.083], [9.107, 2.4, 4.496], [6.138, 1.307, 2.471], [9.248, 5.416, 8.505], [9.49, 9.761, 6.415], [0.109, 5.702, 0.23], [0.454, 0.373, 8.832], [9.203, 5.372, 2.313], [2.449, 2.558, 7.345], [8.676, 3.243, 0.329], [2.195, 4.974, 8.837], [1.081, 8.217, 5.571], [4.341, 7.208, 2.217], [2.5, 9.637, 7.979], [0.97, 2.928, 10.287], [4.449, 6.249, 9.994], [5.834, 2.608, 8.055], [4.287, 7.869, 7.525], [7.828, 9.962, 1.169], [7.55, 4.13, 6.548], [7.659, 3.175, 2.663], [5.626, 2.131, 5.21], [0.275, 1.691, 6.169], [6.319, 2.162, 0.227], [6.551, 4.668, 9.586], [4.468, 0.726, 9.667], [8.038, 0.36, 8.865], [3.411, 8.685, 5.437], [6.159, 4.665, 4.366], [0.986, 7.673, 8.557], [8.6, 8.129, 8.257], [2.372, 5.045, 1.604], [9.409, 4.74, 4.761], [6.851, 7.83, 2.961], [2.138, 6.128, 6.365], [1.108, 5.904, 3.741], [4.259, 3.482, 10.118], [0.23, 10.173, 3.73], [5.638, 6.891, 5.231], [2.926, 1.584, 1.493], [9.77, 8.802, 10.329], [0.454, 4.481, 6.625], [4.372, 4.633, 6.87], [6.473, 6.437, 7.675], [4.313, 3.277, 2.871], [3.756, 5.533, 3.987], [1.034, 10.259, 0.993], [7.987, 10.276, 3.784], [0.808, 3.196, 2.706], [9.566, 1.316, 1.774], [4.907, 9.788, 1.567], [6.025, 8.632, 9.45], [8.048, 1.455, 6.439], [3.144, 8.909, 10.112], [5.218, 10.289, 7.14], [5.424, 9.658, 4.359], [9.483, 2.806, 8.14], [1.659, 7.646, 1.249], [2.699, 9.422, 2.964], [2.227, 3.413, 5.021], [9.223, 7.05, 5.941], [2.516, 0.793, 5.205], [7.134, 8.772, 6.207]], "Si": [[5.774, 3.267, 9.525], [8.617, 8.372, 6.641], [1.865, 2.066, 5.911]], "Ti": [[9.875, 3.948, 9.638], [1.932, 9.585, 4.511], [7.927, 6.673, 1.924], [7.827, 1.872, 1.374], [0.368, 6.059, 5.454], [3.357, 8.505, 1.581], [9.222, 3.413, 6.199], [6.191, 6.466, 9.448], [5.319, 8.678, 5.929], [9.503, 0.964, 7.824], [1.292, 9.301, 9.621], [1.122, 1.877, 1.337], [4.64, 1.223, 1.055], [3.219, 4.964, 10.331], [9.258, 0.543, 4.82], [4.372, 9.548, 8.761], [5.422, 6.31, 3.372], [7.79, 9.195, 9.745], [6.238, 1.45, 6.755], [2.469, 4.385, 7.156], [5.902, 2.942, 3.616], [9.454, 3.742, 3.211], [0.653, 6.373, 1.963], [9.774, 9.644, 1.749], [9.756, 6.873, 9.295], [2.75, 4.282, 3.377], [6.381, 9.69, 2.899]]}}, "run_times": ["melt and quench on the learned potential PET-MAD-S 1.6 (with VASP's single points, to correct its pressure), 6 runs (97 to 101 atoms): 8,359 to 9,121 s each on 4 vCPUs (AMD EPYC).", "r²SCAN+rVV10 relaxation in VASP, 6 runs (97 to 101 atoms): 606 to 5,311 s each on 16 vCPUs (AMD EPYC, Intel Xeon).", "r²SCAN response to a field in VASP, 4 runs (97 to 100 atoms): 1,933 to 2,240 s each on 16 vCPUs (AMD EPYC).", "r²SCAN+rVV10 force constants in VASP, 4 runs (97 to 100 atoms): 560 to 2,100 s each on 16 vCPUs (AMD EPYC, Intel Xeon).", "r²SCAN+rVV10 elastic constants in VASP, 6 runs (97 to 101 atoms): 1,659 to 3,658 s each on 16 vCPUs (AMD EPYC, Intel Xeon).", "HSE06 levels in VASP, 4 runs (97 to 100 atoms): 181 to 330 s each on 16 vCPUs (AMD EPYC, Intel Xeon).", "r²SCAN optical spectrum in VASP, 4 runs (97 to 100 atoms): 592 to 929 s each on 16 vCPUs (AMD EPYC, Intel Xeon)."]}